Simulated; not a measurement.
{"material": "amorphous SiO₂/largely crystalline HfO₂ with an oxide layer of 50% Ac and 50% P", "family": "dipole layers between amorphous silica and largely crystalline hafnia", "design": {"dopant": "P", "codopant": "Ac", "share": 50}, "added_cations_1e14_per_cm2": {"Ac": 3.63, "P": 3.63}, "method": "Learned potentials made this structure. NEP89 quenched the two films, and PET-MAD relaxed them, and then, with every mass set to 25 u, melted the middle of the stack at 5000 K, held it at 3200 K for 4.5 ps, cooled it to 1400 K in 9 ps and then to 100 K, and relaxed it. r²SCAN at 500 eV (PAW, Γ point, dipole correction) then relaxed it for up to 12 steps, towards 0.12 eV/Å. Atoms tagged 0 stayed where the potentials put them, and those tagged 2 moved as one body. The undoped stacks' and crystalline oxides' values were calculated beforehand in the DFT code, with the same PAW files. A threshold shift is the vacuum step of a blank, which is the same stack with a layer of HfO₂, less this stack's. In trials with P alone, no chain of bonds joined the silica to the hafnia in 3 of 16 cells. The shift of such a cell is that of two separate faces with the oxide between them, and not of a bonded gate stack.", "check_against_measurements": "This method missed its check: for six elements, differences between mean shifts were 0.32 V off, where 0.25 was allowed and predicting no change gives 0.44. That supports a large change's direction, and not its size. The other quantities are unchecked. No measured shift was compared for Ac. No measured shift was compared for P.", "limits": "There is no silicon channel, gate metal or fixed charge, and the layer was put at the interface by hand. The potentials have no explicit long-range electrostatics. PET-MAD's energies favour large dipoles more than r²SCAN's do, so it probably exaggerates differences between layers. The slab's free faces can set its gap. The melt's height is fixed by an assumed volume for each oxide, which the added thickness mostly repeats.", "note": "This is one small glass. Its step scatters from glass to glass by 0.6 to 1.2 V, depending on the layer, so only the mean of many is a prediction. A state's shares are as the DFT code divides it among the atoms, and another division would give other shares.", "zero_of_the_shifts": "The blank only adds HfO₂ to HfO₂, which should shift nothing, yet its vacuum step lies 0.26 ± 0.05 V from that of the stack with no layer, for an unknown cause. So the zero of these shifts is unsure by about that much, and those from the blank were mostly more negative than the measured ones.", "threshold_shift_of_all_cells_V": {"mean": -0.328, "standard_error": 0.091, "cells": 127, "mean_from_the_stack_with_no_layer": -0.067}, "r2SCAN": {"vacuum_step_hafnia_less_silica_eV": -0.778, "slab_gap_eV": 4.213, "highest_filled_state_shares": {"Si": 0.0, "O": 0.95, "Hf": 0.05, "Ac": 0.0, "P": 0.0}, "lowest_empty_state_shares": {"Si": 0.0, "O": 0.37, "Hf": 0.62, "Ac": 0.0, "P": 0.01}, "threshold_shift_V": -1.063, "largest_force_left_eV_per_angstrom": 0.217, "dopants": {"Ac": {"effective_coordination_number": 5.3, "oxygen_bond_angstrom": 2.527, "share_of_its_oxygens_on_Si": 0.32, "share_of_its_oxygens_on_Hf": 0.41}, "P": {"effective_coordination_number": 3.96, "oxygen_bond_angstrom": 1.541, "share_of_its_oxygens_on_Si": 0.12, "share_of_its_oxygens_on_Hf": 0.5}}, "Si_O_Si_bridges": 43, "oxygens_on_one_Si": 9, "O_O_bonds": 0}, "structure_from_the_learned_potentials": {"cell_angstrom": [10.5, 10.5, 30.0], "elements": "Si O O O O Si Si O O O Si O Si O O Si Si O Si Si O O O O O O O Si O O Si O O O O O O O Si O Si Si O O Si O Si O O O O Si O O O O Si O O O Si O O Si O O Si O O Si Si Si O O O O Hf O O Hf Hf O O O O O Hf O O O O O Hf O O O Hf O O O O O O Hf O O Hf Hf Hf O O O O O Hf O O Hf Hf Hf O O Hf O O Hf O O O O Hf Hf O O Hf O Hf O Hf Hf O Hf Hf O O Ac P Ac O O O O O P P O O O O O O P Ac O O O Ac O", "tags": "111110100100100011010101010011010011110010011010100100100001111001011011112111211211121112121122212211112122121221111112222221212122112222122222111111111111111111111111", "positions_angstrom": [[10.213, 2.538, 12.203], [5.156, 1.924, 15.553], [2.627, 8.403, 10.446], [8.194, 9.549, 12.402], [10.446, 4.218, 12.351], [1.683, 9.349, 5.934], [9.161, 6.844, 9.602], [3.358, 4.165, 8.53], [4.925, 0.256, 5.692], [8.321, 8.054, 10.238], [9.61, 0.079, 6.119], [5.833, 0.377, 8.159], [3.692, 2.78, 11.473], [0.012, 7.313, 8.811], [5.95, 8.423, 5.362], [5.747, 9.278, 8.429], [8.397, 1.626, 9.924], [2.597, 3.874, 11.984], [7.364, 8.308, 6.207], [6.588, 2.951, 11.904], [2.105, 6.207, 7.778], [1.603, 6.271, 12.711], [8.967, 1.576, 5.941], [1.036, 1.743, 12.512], [4.511, 8.769, 7.483], [5.301, 8.719, 9.904], [7.072, 8.589, 7.79], [4.584, 9.181, 5.889], [8.726, 0.062, 10.004], [2.119, 9.91, 12.404], [1.116, 0.447, 8.239], [5.125, 3.528, 11.532], [8.209, 4.13, 6.631], [3.106, 8.949, 5.211], [8.566, 6.235, 13.391], [4.534, 7.659, 12.216], [7.042, 1.962, 10.717], [6.428, 2.113, 13.25], [8.014, 2.541, 6.863], [8.266, 6.064, 8.531], [8.946, 9.329, 11.033], [0.682, 6.831, 7.406], [0.907, 7.991, 6.328], [0.021, 8.926, 11.26], [6.16, 1.199, 14.568], [1.533, 2.036, 8.224], [2.261, 0.865, 13.137], [8.243, 2.182, 8.435], [1.468, 5.226, 10.173], [2.145, 10.183, 7.246], [6.48, 2.259, 6.455], [1.516, 9.439, 10.939], [10.131, 0.107, 7.676], [10.202, 5.732, 6.75], [8.474, 8.314, 15.411], [7.892, 6.78, 6.037], [8.597, 5.654, 6.981], [3.987, 2.076, 7.264], [8.492, 9.428, 5.799], [9.414, 5.846, 10.847], [1.479, 5.012, 11.781], [3.878, 6.344, 9.842], [9.641, 2.349, 10.73], [5.31, 1.259, 6.896], [0.48, 10.253, 5.24], [3.443, 2.131, 10.006], [3.064, 2.584, 8.462], [1.319, 0.046, 9.787], [5.898, 10.153, 14.325], [2.675, 5.5, 9.097], [4.132, 7.766, 10.648], [8.881, 5.227, 12.232], [8.394, 0.237, 18.879], [4.935, 8.427, 19.842], [1.93, 9.356, 22.975], [9.166, 2.109, 13.366], [0.778, 8.537, 18.685], [6.027, 6.32, 16.146], [8.929, 9.356, 22.974], [3.801, 9.667, 18.532], [1.951, 5.146, 20.139], [3.68, 9.029, 24.788], [5.616, 0.21, 18.99], [9.88, 10.232, 16.444], [0.142, 0.42, 21.129], [1.926, 1.383, 22.774], [9.179, 1.629, 17.635], [8.567, 5.559, 18.919], [3.732, 5.525, 21.022], [5.429, 4.104, 22.974], [7.096, 5.32, 21.04], [8.93, 4.108, 22.977], [5.437, 6.649, 20.65], [7.21, 7.776, 20.765], [3.679, 1.337, 24.728], [0.178, 6.589, 24.738], [3.681, 10.468, 23.257], [7.626, 3.157, 17.584], [7.18, 6.588, 24.733], [1.93, 4.107, 22.972], [0.13, 5.443, 21.068], [7.125, 0.04, 21.126], [9.278, 2.69, 19.444], [5.573, 1.495, 20.63], [0.182, 3.778, 24.787], [0.313, 4.749, 16.91], [5.429, 7.883, 24.364], [0.178, 10.47, 23.258], [7.533, 3.856, 19.501], [7.178, 3.778, 24.789], [2.228, 3.142, 16.313], [0.178, 9.031, 24.787], [8.927, 1.384, 22.777], [3.426, 1.134, 17.886], [7.021, 9.25, 19.445], [7.335, 2.546, 21.045], [3.755, 0.697, 21.047], [8.839, 1.203, 20.714], [8.953, 6.609, 20.6], [8.929, 7.884, 24.364], [8.93, 6.635, 22.78], [3.681, 6.587, 24.736], [5.429, 2.632, 24.363], [5.427, 1.383, 22.777], [0.179, 1.337, 24.73], [1.885, 1.226, 20.513], [7.178, 9.029, 24.788], [2.152, 9.47, 17.154], [5.427, 6.631, 22.78], [1.942, 3.132, 20.216], [8.929, 2.632, 24.363], [1.928, 7.885, 24.367], [0.585, 1.306, 18.215], [9.571, 8.293, 19.732], [0.18, 5.222, 23.264], [5.43, 9.354, 22.971], [3.68, 5.221, 23.262], [7.18, 1.336, 24.734], [1.838, 0.969, 16.689], [7.18, 5.219, 23.262], [1.928, 6.635, 22.783], [1.93, 2.632, 24.359], [7.181, 10.47, 23.26], [3.679, 3.778, 24.787], [8.239, 3.889, 14.862], [8.675, 5.755, 16.443], [1.811, 4.595, 16.749], [4.724, 3.344, 17.241], [0.388, 8.634, 14.722], [2.556, 4.739, 18.121], [2.398, 5.622, 15.762], [6.907, 7.978, 17.816], [3.603, 1.585, 12.576], [9.855, 8.821, 15.836], [8.759, 2.485, 14.829], [9.948, 2.294, 15.775], [7.735, 1.395, 15.29], [10.273, 7.809, 16.984], [5.508, 3.14, 19.472], [4.476, 8.062, 17.196], [2.193, 0.639, 14.705], [5.672, 7.11, 17.411], [2.487, 7.654, 14.312], [7.7, 4.145, 11.989], [2.132, 9.761, 19.658], [1.631, 6.953, 19.216], [6.803, 8.166, 13.519], [5.466, 6.052, 18.559]]}, "structure_after_r2SCAN": {"cell_angstrom": [10.5, 10.5, 30.0], "elements": "Si O O O O Si Si O O O Si O Si O O Si Si O Si Si O O O O O O O Si O O Si O O O O O O O Si O Si Si O O Si O Si O O O O Si O O O O Si O O O Si O O Si O O Si O O Si Si Si O O O O Hf O O Hf Hf O O O O O Hf O O O O O Hf O O O Hf O O O O O O Hf O O Hf Hf Hf O O O O O Hf O O Hf Hf Hf O O Hf O O Hf O O O O Hf Hf O O Hf O Hf O Hf Hf O Hf Hf O O Ac P Ac O O O O O P P O O O O O O P Ac O O O Ac O", "tags": "111110100100100011010101010011010011110010011010100100100001111001011011112111211211121112121122212211112122121221111112222221212122112222122222111111111111111111111111", "positions_angstrom": [[10.37, 2.453, 12.0], [5.331, 1.789, 15.578], [2.625, 8.346, 10.286], [8.263, 9.624, 12.355], [10.542, 4.123, 12.28], [1.683, 9.349, 5.934], [9.176, 6.815, 9.615], [3.358, 4.165, 8.53], [4.925, 0.256, 5.692], [8.335, 7.997, 10.309], [9.61, 0.079, 6.119], [5.833, 0.377, 8.159], [3.804, 2.794, 11.428], [0.012, 7.313, 8.811], [5.95, 8.423, 5.362], [5.747, 9.278, 8.429], [8.466, 1.549, 9.877], [2.755, 3.92, 11.963], [7.364, 8.308, 6.207], [6.688, 2.876, 11.861], [2.105, 6.207, 7.778], [1.6, 6.268, 12.711], [8.967, 1.576, 5.941], [1.24, 1.737, 12.266], [4.511, 8.769, 7.483], [5.31, 8.709, 9.891], [7.072, 8.589, 7.79], [4.584, 9.181, 5.889], [8.803, -0.011, 9.912], [2.269, 9.882, 12.259], [1.116, 0.447, 8.239], [5.259, 3.5, 11.44], [8.209, 4.13, 6.631], [3.106, 8.949, 5.211], [8.638, 6.111, 13.352], [4.491, 7.638, 12.15], [7.142, 1.819, 10.742], [6.516, 2.136, 13.258], [8.014, 2.541, 6.863], [8.266, 6.064, 8.531], [9.01, 9.313, 11.015], [0.682, 6.831, 7.406], [0.907, 7.991, 6.328], [0.077, 8.889, 11.207], [6.276, 1.117, 14.51], [1.533, 2.036, 8.224], [2.407, 0.836, 12.974], [8.243, 2.182, 8.435], [1.496, 5.202, 10.179], [2.145, 10.183, 7.246], [6.48, 2.259, 6.455], [1.564, 9.386, 10.867], [10.131, 0.107, 7.676], [10.202, 5.732, 6.75], [8.477, 8.302, 15.166], [7.892, 6.78, 6.037], [8.597, 5.654, 6.981], [3.987, 2.076, 7.264], [8.492, 9.428, 5.799], [9.472, 5.781, 10.811], [1.578, 5.01, 11.794], [3.92, 6.31, 9.799], [9.763, 2.31, 10.542], [5.31, 1.259, 6.896], [0.48, 10.253, 5.24], [3.484, 2.125, 9.982], [3.064, 2.584, 8.462], [1.345, 0.041, 9.767], [5.974, 10.104, 14.196], [2.675, 5.5, 9.097], [4.122, 7.741, 10.591], [8.99, 5.114, 12.189], [8.18, 0.42, 18.425], [4.755, 8.392, 19.434], [1.748, 9.414, 22.528], [9.338, 1.806, 13.088], [0.535, 8.575, 18.174], [5.916, 6.264, 15.741], [8.746, 9.414, 22.526], [3.619, 9.639, 18.237], [1.717, 5.17, 19.797], [3.498, 9.088, 24.341], [5.468, 0.165, 18.544], [10.009, 9.947, 16.429], [-0.027, 0.47, 20.668], [1.743, 1.441, 22.326], [9.025, 1.819, 17.328], [8.406, 5.632, 18.524], [3.543, 5.579, 20.592], [5.247, 4.162, 22.527], [6.938, 5.371, 20.626], [8.748, 4.166, 22.53], [5.262, 6.671, 20.236], [7.046, 7.808, 20.326], [3.496, 1.395, 24.281], [-0.004, 6.647, 24.291], [3.498, 10.527, 22.81], [7.553, 3.357, 17.156], [6.997, 6.646, 24.286], [1.748, 4.166, 22.525], [-0.113, 5.455, 20.691], [6.979, 0.067, 20.673], [9.11, 2.831, 19.099], [5.379, 1.488, 20.132], [-0.0, 3.836, 24.34], [0.196, 4.528, 16.632], [5.247, 7.942, 23.917], [-0.004, 10.529, 22.811], [7.336, 3.939, 19.128], [6.996, 3.836, 24.342], [2.182, 3.048, 16.08], [-0.004, 9.09, 24.34], [8.745, 1.442, 22.33], [3.013, 1.127, 17.898], [6.959, 9.275, 18.984], [7.117, 2.578, 20.613], [3.571, 0.666, 20.551], [8.676, 1.282, 20.305], [8.808, 6.704, 20.126], [8.746, 7.942, 23.917], [8.748, 6.693, 22.332], [3.498, 6.646, 24.289], [5.246, 2.69, 23.916], [5.244, 1.441, 22.33], [-0.004, 1.396, 24.283], [1.701, 1.247, 19.865], [6.995, 9.087, 24.341], [2.136, 9.43, 16.745], [5.245, 6.689, 22.333], [1.658, 3.174, 19.9], [8.747, 2.691, 23.916], [1.746, 7.943, 23.92], [0.396, 1.31, 18.013], [9.209, 8.429, 19.103], [-0.003, 5.281, 22.817], [5.248, 9.412, 22.524], [3.498, 5.28, 22.815], [6.998, 1.395, 24.287], [1.626, 0.948, 16.427], [6.998, 5.278, 22.815], [1.746, 6.693, 22.336], [1.747, 2.691, 23.912], [6.998, 10.529, 22.813], [3.497, 3.837, 24.34], [8.643, 3.68, 14.538], [8.65, 5.711, 16.033], [1.7, 4.484, 16.496], [4.673, 3.619, 16.75], [0.292, 8.931, 14.229], [2.426, 4.716, 17.86], [2.337, 5.477, 15.518], [6.732, 7.995, 17.373], [3.768, 1.583, 12.51], [9.902, 8.753, 15.44], [9.016, 2.241, 14.54], [10.196, 1.956, 15.48], [7.929, 1.282, 15.145], [10.548, 7.567, 16.294], [5.358, 3.154, 18.976], [4.299, 7.959, 16.769], [2.294, 0.636, 14.532], [5.545, 7.084, 16.993], [2.416, 7.744, 14.434], [7.825, 4.038, 11.888], [1.906, 9.557, 19.286], [1.109, 6.874, 18.792], [6.777, 8.121, 13.26], [5.363, 6.023, 18.147]]}, "run_times": ["melt and quench of 2 cells with the learned potential PET-MAD, 64 runs (168 atoms): 2,144 to 7,727 s each on 4 vCPUs (AMD EPYC, Intel Xeon).", "r²SCAN relaxation, 127 runs (168 atoms): 392 to 2,006 s each on 16 vCPUs (AMD EPYC, Intel Xeon).", "HSE06 single point, 4 runs (168 atoms): 931 to 1,715 s each on 16 vCPUs (AMD EPYC, Intel Xeon)."]}